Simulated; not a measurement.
{"formula": "CoGa2Se4", "space_group": "P-3m1", "property": "magnetic moments under pressure", "method": {"name": "r²SCAN+rVV10, from cells of slightly less and more volume with the shape and atoms relaxed, at 0 K", "program": "dft", "known_error": "In our tests of r²SCAN on three strongly magnetic metals, the net moment's fall with pressure was within 12% of the measured one in two of them, but three times too small in YFe₂, and in 29 crystals whose d ln m/d ln V was 1 or more, another meta-GGA found no magnetic order in half, and typically differed by a factor of two in the rest."}, "notes": ["Its molecules, chains or layers are only weakly bound to one another, so the modulus, and any slope per GPa, is rough.", "The remaining notes are on the crystal's structure and ground state.", "Without a U, r²SCAN+rVV10 can turn an insulating sulfide or selenide with moments into a metal, as r²SCAN did GaV₄S₈ in our tests, though most such metals had no gap in HSE06 either.", "r²SCAN+rVV10 can give a metal moments that are too large, or that the real one lacks, and can choose the wrong order."], "caution": "The crystal's structure or ground state is in some doubt; see the notes after the results.", "structure": {"cell": {"a": 3.76, "c": 12.634}, "sites": [["Co", "1a", 0, 0, 0], ["Ga", "2d", "1/3", "2/3", 0.2801], ["Se", "2d", "1/3", "2/3", 0.0931], ["Se", "2d", "1/3", "2/3", 0.6299]], "relaxed_in": "r²SCAN+rVV10", "starting_structure": "a calculated one, made by putting other elements into a structure from the Materials Project or the Crystallography Open Database and relaxing it with the learned potential PET-OMat"}, "values": {"log_moment_slope_with_log_volume": 0.47, "hydrostatic_bulk_modulus_GPa": 38.4}, "ground_state": {"method": "r²SCAN+rVV10", "program": "dft", "energy_above_hull_meV_per_atom": 31, "magnetic_order": "ferromagnetic", "kind_of_order_is_decided_in_this_method": false}, "notes_on_the_results": {"notes": ["With 2% less and more volume (steps of 0.02 in ln V), and the shape and atoms relaxed, in the same magnetic order, the pressure changes by +0.87 and −0.67 GPa, which is a bulk modulus of 38.4 GPa. Each 1% of volume changes a by 0.20% and c by 0.60%.", "The integral of the spin density's size, which is 0.21 μB per atom, changes by −1.00% when squeezed and by +0.88% when stretched, so d ln m/d ln V is 0.47. The net moment doesn't change.", "The remaining notes are on the crystal's structure and ground state.", "The crystal lies 31 meV per atom above another structure of this formula, one built by analogy with a form of MnGa₂Se₄, in space group I-4.", "The magnetic order is undecided, since the lowest states are too close to rank with confidence.", "The Co ions lie on a symmetry axis and, by a rough count from the net moment, may have their d level partly filled, and no run started from a Jahn–Teller distortion that alternates from ion to ion. So r²SCAN+rVV10 could have missed a gap that needs such a distortion, or an order of the orbitals or charges."]}, "run_times": {"this_property": ["r²SCAN+rVV10 relaxation in a fixed cell, 7 runs (7 atoms, 676 k-points, spin-polarised): from 13 s (4 steps) to 32 s (1 step) on 16 vCPUs, summing to 2.3 min."]}}